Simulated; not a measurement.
{"formula": "HfNi2", "space_group": "Fd-3m", "property": "Bader charges", "method": {"name": "r²SCAN, with Bader's analysis of the density", "program": "our DFT code", "known_error": "In our tests on over 100 crystals, our DFT code's and VASP's mean charges of an element differed by 0.01 e in the median, and by about 0.3 e at most, in perchlorates, where our DFT code's match a calculation with all the electrons."}, "notes": ["A Bader charge is not an oxidation state: in a salt it's usually smaller, and in an alloy it also counts how the atoms share the space.", "Our own script averages the atoms' charges, and gives any maximum of the density on a bond between two like atoms of a non-metal or metalloid to those atoms.", "Electrons between the atoms, as in an electride, count as an atom's unless the density has a maximum there.", "The values leave out spin–orbit coupling."], "values": {"mean_charges_e": {"Hf": 1.45, "Ni": -0.73}, "mean_basin_volumes_Å3": {"Hf": 13.6, "Ni": 13.4}}, "structure": {"origin_choice": 2, "cell": {"a": 6.864}, "sites": [["Hf", "8a", 0.125, 0.125, 0.125], ["Ni", "16d", 0.5, 0.5, 0.5]], "relaxed_in": "r²SCAN", "starting_structure": "a calculated one from the Materials Project"}, "ground_state": {"method": "r²SCAN", "program": "our DFT code", "energy_above_hull_meV_per_atom": 42, "magnetic_order": "none"}, "run_times": {"this_property": ["Our DFT code, r²SCAN single point with Bader charges (6 atoms, 10×10×10 k-mesh): 7 s on 4 vCPUs (AMD EPYC)."]}}